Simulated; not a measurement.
{"defect": "a dangling bond on Si, backed by three Si", "passivant": "N in place of the Si", "place": "1.0 Å into the Si from interface 2, Si(001) under Si₂N₂O", "stack": "Si₂N₂O on Si(001)", "series": ["one dangling bond's passivants (at H120, a dangling bond on Si, backed by three Si) in a stack of Si₂N₂O on Si(001), by the passivant", "N in place of the Si on the dangling bonds in a stack of Si₂N₂O on Si(001)"], "model": "The clean cell has 244 atoms and is 11.5 × 11.5 Å in the plane. It repeats 18 Å of Si and 10 Å of amorphous Si₂N₂O, with no vacuum. In the plane the Si has r²SCAN's lattice constant (a = 5.444 Å). The film is one small, fully bonded network of about 2.9 g/cm³, which stands in for the glass. The channel's atoms with one, two and three bonds to O or N number 2, 6 and 1 at interface 1, and 2, 6 and 1 at interface 2. The cell is one of 48 networks that were annealed by switching bonds under a model of springs, with eight H atoms on chosen sorts of site. The learned potential PET-MAD relaxed the lowest, and r²SCAN chose among eight for a low energy, a clean gap, a small field in the channel and a usual density. The first choice broke bonds as it aged, and this is a later one. The cell was aged until 47 anneals and pushes with PET-MAD proposed nothing that r²SCAN put 0.01 eV lower. r²SCAN then relaxed its atoms and its period. A real interface has many local structures, and this is only one.", "method": "Plane-wave PAW DFT in our DFT code, with waves that fade out about a cutoff of 510 eV and end at 561, the one k-point (¼, ¼, ¼) and 0.01 eV of Gaussian smearing. The meta-GGA r²SCAN and the screened hybrid HSE06 each relaxed all the atoms, at a fixed lattice. The learned potential PET-MAD, which knows no charge, relaxed 12 starts of the bare defect and 17 with the passivant, and proposed their forms. Rough neutral single points, and then the relaxed states' orbitals, suggested which charges could be stable with the Fermi level between about -1.6 and 2.7 eV on HSE06's scale below. No charge past ±4 was tried, nor past ±2 in a cell that differs from the clean one only by an O atom or an added H. r²SCAN relaxed the likeliest forms, and any that were built by rule, with the charge +1, 0 or −1 when bare and +2, +1, 0, −1 or −2 with the passivant. HSE06 relaxed the lowest of them, and further starts. Each charge's lowest state was then solved again with a free spin and a search for lower electronic states. A charge counts only if it stays at the defect, and its periodic images are removed by this study's own solution of Komsa and Pasquarello's model for layered dielectrics. The single points are only of the charges that HSE06 holds. So small a cell can't show a shallow level. A layer's band edges are calculated apart, in the same functional on a k-mesh, and lined up by the potential at its inner atoms. They are the bulk material's, and lack a thin layer's confinement, though a monolayer's are those of the lone sheet. A crystal's have r²SCAN's shift from spin–orbit coupling, which nothing else has, and a glass's lie in the tails of its bands. No energy has vibrations or temperature.", "known_errors": "Against 10 measured activation energies of H₂'s reaction with dangling bonds and of the H's loss, with zero-point terms, HSE06 was 0.35 eV off on average (16% of their size). That missed our marks, but beat predicting no change between like cases. The others' mean misses were: HISS 0.36 eV (17%), r²SCAN 0.39 eV (18%). At the Si and Ge of a channel, its barriers counted from H₂ in the gas were on average 0.33 eV too low (21%), and its energies to free an H atom 0.48 eV too high (18%). Some of the measured barriers count from H₂ dissolved in the oxide, which could move that first error by 0.1 eV (6%) either way. Those are all in Si, SiGe, SiC or SiO₂, and no other material's, passivant's or step's energy was checked. r²SCAN's anharmonic X–H stretches were on average 2.6% from 12 measured ones, some of them on free surfaces. That failed our check, as it did no better between like cases than predicting no change. Against 10 measured levels of dangling bonds at Si and SiC under SiO₂, HSE06 was 0.58 eV off on average (28% of the gap). That failed our check, as it did no better between like cases than predicting no change. On Si its +1/0 levels were on average 0.31 eV too low (28%), and its 0/−1 levels 0.13 eV too high (12%). On SiC those of a C adatom over a second-layer C, which may not be the measured centre, were 2.01 eV too high (62%). Against 46 measured levels of main-group defects in bulk crystals, placed in the middle of such stacks' channels, HSE06 gave a value for 43, and was 0.13 eV off on average (7% of the gap). That missed our marks, but beat predicting no change between like cases. Against 24 measured levels of transition metals placed likewise, HSE06 was 0.18 eV off on average (13% of the gap). That passed our check. Against 9 measured levels in insulators, which are less surely assigned, HSE06 gave a value for 7, and was 0.54 eV off on average (8% of the insulator's calculated gap), mostly too low. That missed our marks, but beat predicting no change between like cases. Against 36 measured valence offsets at insulators, HSE06 was 0.73 eV off on average (36% of their size), mostly too low. That missed our marks, but beat predicting no change between like cases. HSE06's isotropic hyperfine couplings were a median of 22% from 9 measured ones. That missed our marks, but beat predicting no change between like cases. A 4×4 k-mesh moved r²SCAN's formation energies of seven defects by up to 0.03 eV (about 1%) in a stack on Si that is 12 Å wide, and a Si vacancy's by 0.18 eV (about 5%) in one of 11 Å. The search for forms had one round unless the method says two, and it can miss a lower one, above all in a glass. After one round, a harder search put some charge over 0.1 eV lower in r²SCAN in 18 of 70 random defects, by 0.55 eV on average (19% of those formation energies) and up to 1.3. After two, a third round did so in 8 of 50 others, by 0.47 eV on average (23% of those formation energies) and up to 1.0. A state with fewer than two unpaired electrons had our DFT code's light search for lower electronic states, and its standard one lowered none of 180 such states. In 139 defects, VASP's r²SCAN levels on the same structures differed by 0.02 eV on average (0.8% of the first layer's HSE06 gap). In 73 cases drawn at random, a wider search from another seed found a passivated form over 0.1 eV lower in r²SCAN for 21, by up to 3.44 eV (74% of its binding energy). In 69 cases, VASP's r²SCAN binding energy on the same structures differed by 0.03 eV on average (0.5%).", "notes": ["At a level outside the gap of Si, one of the two charges would in time give its carrier to those bands. It stays at the defect here, since this thin cell's gap is wider or its own atoms hold it."], "conventions": "Edges, levels and orbitals count from each functional's own valence edge of Si, where that layer comes nearest to the bare defect. A built-in field makes that edge vary with depth, which moves any energy that changes the charge. A binding energy is what it takes to remove the passivant, and a reaction energy is negative where passivation gives energy off. A solid element has its r²SCAN structure, a dense k-mesh, and no spin unless it's Cr, Mn, Fe, Co or Ni. An energy at an edge or at mid-gap has the Fermi level there in Si, and each defect in its lowest held charge. Atoms keep their numbers in the clean stack, added ones follow those, and z runs across the layers. Each near atom is at its periodic image nearest the defect, so a bond may cross the cell's edge. An IAO charge is an atom's charge in our DFT code's intrinsic atomic orbitals.", "band_edges_eV": {"HSE06": {"Si": {"valence": 0.0, "conduction": 1.13}, "amorphous Si₂N₂O": {"valence": -1.78, "conduction": 3.23}}, "HISS": {"Si": {"valence": 0.0, "conduction": 1.41}, "amorphous Si₂N₂O": {"valence": -2.08, "conduction": 3.8}}, "TASK": {"Si": {"valence": 0.0, "conduction": 1.0}, "amorphous Si₂N₂O": {"valence": -1.65, "conduction": 3.64}}, "r²SCAN": {"Si": {"valence": 0.0, "conduction": 0.76}, "amorphous Si₂N₂O": {"valence": -1.43, "conduction": 2.64}}, "G₀W₀ from HSE06, in the bulk crystal, on HSE06's scale, with no like correction to the defect's levels": {"known_error": "G₀W₀'s edges aren't shown to be better than the hybrids'. It has no vertex terms or vibrations, its gap of Si is 1.41 eV, or 26% over the 1.12 measured at room temperature, and a start from r²SCAN made seven crystals' gaps 6 to 15% narrower.", "Si": {"valence": -0.55, "conduction": 0.86}}}, "reaction_energy_at_mid-gap_eV": {"exchanging atoms with N₂ molecules and Si": {"HSE06": 0.25, "HISS": 0.42, "r²SCAN": 0.12}}, "effect on the gap of Si": {"bare, it has a deep level in the gap; with the passivant, it is neutral across the gap": ["HSE06", "TASK", "r²SCAN"], "bare, it has a deep level in the gap; with the passivant, it has a deep level in the gap": ["HISS"]}, "lowest_held_charges_as_the_Fermi_level_rises_through_that_gap": {"bare": {"HSE06": ["0", "−1"], "HISS": ["+1", "0", "−1"], "TASK": ["0", "−1"], "r²SCAN": ["0", "−1"]}, "passivated": {"HSE06": ["0"], "HISS": ["0", "−1"], "TASK": ["0"], "r²SCAN": ["0"]}}, "charge_transition_levels_eV": {"bare": {"+1/0": {"HSE06": -0.02, "HISS": 0.08, "TASK": -0.29, "r²SCAN": -0.28}, "0/−1": {"HSE06": 0.93, "HISS": 1.26, "TASK": 0.8, "r²SCAN": 0.67}}, "passivated": {"0/−1": {"HSE06": 1.23, "HISS": 1.28, "TASK": 1.09, "r²SCAN": 0.86}, "−1/−2": {"HSE06": 1.48, "HISS": 1.93, "TASK": 1.27, "r²SCAN": 1.19}}}, "agreement_of_the_functionals": {"all_give_the_reaction_with_the_elements_one_sign": true}, "bare_at_mid-gap_in_HSE06": [{"charge": "0", "net_spin_moment_mu_B": 1, "atoms": [{"atom": "Si8", "bonds_angstrom": {"Si16": 2.355, "Si17": 2.363, "Si2": 2.436}, "bond_angles_degrees": [107.9, 110.2, 112.4], "iao_charge": -0.03, "iao_charge_in_the_clean_stack": 0.11}], "largest_move_of_a_host_atom_angstrom": {"within 5 Å": 0.08, "beyond": 0.05}, "hirshfeld_spins": {"Si8": 0.55}, "hyperfine_couplings_MHz": [{"atom": "Si8", "isotope": "Si-29", "isotropic": -271.8, "principal_values": [-410.7, -203.6, -201.2]}, {"atom": "Si19", "isotope": "Si-29", "isotropic": -35.5, "principal_values": [-40.5, -33.5, -32.4]}, {"atom": "Si20", "isotope": "Si-29", "isotropic": -30.1, "principal_values": [-33.5, -29.1, -27.8]}, {"atom": "Si2", "isotope": "Si-29", "isotropic": -13.2, "principal_values": [-22.9, -9.0, -7.7]}], "localised_orbitals": [{"eV": -0.29, "spin": "up", "filling": 1.0, "share_on_the_near_atoms": 0.41, "largest_shares": {"Si8": 0.21}}, {"eV": 1.2, "spin": "down", "filling": 0.0, "share_on_the_near_atoms": 0.63, "largest_shares": {"Si8": 0.32, "Si2": 0.05}}], "included_correction_for_periodic_images_eV": 0.0}], "passivated_in_HSE06": [{"charge": "0", "net_spin_moment_mu_B": 0, "atoms": [{"atom": "N245", "bonds_angstrom": {"Si17": 1.871, "Si16": 1.876, "Si2": 1.921}, "bond_angles_degrees": [114.9, 116.2, 118.9], "iao_charge": -0.94}], "new_bonds_angstrom": {"Si2–N245": 1.92, "Si16–N245": 1.88, "Si17–N245": 1.87}, "largest_move_of_a_host_atom_angstrom": {"within 5 Å": 0.46, "beyond": 0.24}, "included_correction_for_periodic_images_eV": 0.0, "near_atoms_angstrom": {"N245": [0.0, 0.0, 0.0], "Si17": [-0.79, -1.57, 0.64], "Si16": [-0.7, 1.59, 0.71], "Si2": [1.88, 0.0, -0.37], "Si20": [0.85, -1.96, 2.29], "Si19": [0.97, 1.99, 2.27], "N144": [2.65, -0.33, -1.97], "Si11": [2.77, -1.76, 0.99], "Si10": [2.71, 2.04, 0.65], "O240": [-3.37, -0.19, -1.27], "Si29": [0.9, 0.03, 3.59], "O244": [-1.68, -1.22, -3.14], "Si24": [-2.77, 1.78, 2.06], "Si9": [-0.94, 3.77, -0.42], "Si7": [-1.14, -3.7, -0.66], "Si26": [-2.9, -1.84, 1.99], "Si208": [-2.92, -0.22, -2.81]}}, {"charge": "−1", "net_spin_moment_mu_B": 1, "atoms": [{"atom": "N245", "bonds_angstrom": {"Si17": 1.671, "Si16": 1.679}, "bond_angles_degrees": [139.8], "iao_charge": -1.08}, {"atom": "Si2", "bonds_angstrom": {"N144": 1.739, "Si11": 2.345, "Si10": 2.375}, "bond_angles_degrees": [108.0, 111.5, 123.1], "iao_charge": 0.42, "iao_charge_in_the_clean_stack": 0.45}], "new_bonds_angstrom": {"Si16–N245": 1.68, "Si17–N245": 1.67}, "largest_move_of_a_host_atom_angstrom": {"within 5 Å": 0.35, "beyond": 0.11}, "hirshfeld_spins": {"Si2": 0.52}, "hyperfine_couplings_MHz": [{"atom": "Si2", "isotope": "Si-29", "isotropic": -475.9, "principal_values": [-603.2, -415.1, -409.5]}, {"atom": "Si23", "isotope": "Si-29", "isotropic": -42.2, "principal_values": [-52.8, -37.2, -36.6]}, {"atom": "Si11", "isotope": "Si-29", "isotropic": -28.2, "principal_values": [-33.0, -27.5, -23.9]}, {"atom": "N245", "isotope": "N-14", "isotropic": 20.7, "principal_values": [17.4, 17.7, 26.9]}], "localised_orbitals": [{"eV": 0.54, "spin": "up", "filling": 1.0, "share_on_the_near_atoms": 0.58, "largest_shares": {"Si2": 0.34, "N245": 0.14}}], "included_correction_for_periodic_images_eV": 0.07}, {"charge": "−2", "net_spin_moment_mu_B": 0, "atoms": [{"atom": "N245", "bonds_angstrom": {"Si2": 1.683, "Si17": 1.686}, "bond_angles_degrees": [135.0], "iao_charge": -1.09}], "new_bonds_angstrom": {"Si2–N245": 1.68, "Si17–N245": 1.69, "N152–Si209": 2.13}, "largest_move_of_a_host_atom_angstrom": {"within 5 Å": 0.59, "beyond": 0.16}, "localised_orbitals": [{"eV": 1.01, "spin": "both", "filling": 1.0, "share_on_the_near_atoms": 0.57, "largest_shares": {"Si16": 0.35, "N245": 0.08, "Si9": 0.06, "Si24": 0.06}}], "included_correction_for_periodic_images_eV": 0.26}], "higher_forms_with_the_passivant": {"charge −1": {"HSE06": [{"eV_higher": 0.2, "net_spin_moment_mu_B": 1, "new_bonds_angstrom": {"Si2–N245": 1.7, "Si17–N245": 1.7, "N152–Si209": 2.16}}], "r²SCAN": [{"eV_higher": 0.19, "net_spin_moment_mu_B": 1, "new_bonds_angstrom": {"Si2–N245": 1.7, "Si17–N245": 1.7, "N152–Si209": 2.2}}]}, "charge −2": {"r²SCAN": [{"eV_higher": 0.09, "net_spin_moment_mu_B": 0, "new_bonds_angstrom": {"Si16–N245": 1.67, "Si17–N245": 1.66, "N152–Si209": 2.2}}, {"eV_higher": 0.29, "net_spin_moment_mu_B": 0, "new_bonds_angstrom": {"Si2–N245": 1.69, "Si16–N245": 1.71}}]}}, "charges_tried_and_not_held_with_the_passivant": {"HSE06": {"+1": "a hole lay in the stack's own filled states, wholly or in part"}, "r²SCAN": {"+2": "a hole lay in the stack's own filled states, wholly or in part", "+1": "a hole lay in the stack's own filled states, wholly or in part"}}, "run_times": ["r²SCAN relaxation in our DFT code, 10 runs (243 to 244 atoms): 43 to 359 s each on 16 vCPUs (AMD EPYC, Intel Xeon).", "search of the defect's forms with the learned potential PET-MAD, 2 runs (243 atoms): 259 to 284 s each on 16 vCPUs (AMD EPYC, Intel Xeon).", "r²SCAN single point with a search for lower states in our DFT code, 4 runs (243 to 244 atoms): 87 to 348 s each on 16 vCPUs (AMD EPYC, Intel Xeon).", "r²SCAN rough single points on the proposed forms in our DFT code, 3 runs (243 atoms): 32 to 64 s each on 16 vCPUs (AMD EPYC).", "HSE06 relaxation in our DFT code (244 atoms): 251 s on 16 vCPUs (AMD EPYC).", "HSE06 single point with a search for lower states in our DFT code, 2 runs (243 to 244 atoms): 364 to 626 s each on 32 vCPUs (AMD EPYC).", "HSE06 relaxation in our DFT code, 3 runs (243 atoms): 19 to 23 s each on one H200.", "HSE06 single point with a search for lower states in our DFT code, 2 runs (243 atoms): 28 to 32 s each on one H200.", "HISS single point with a search for lower states in our DFT code, 3 runs (243 atoms): 45 to 62 s each on one H200.", "HISS single point with a search for lower states in our DFT code (244 atoms): 365 s on 32 vCPUs (AMD EPYC).", "TASK single point with a search for lower states in our DFT code, 4 runs (243 to 244 atoms): 93 to 336 s each on 16 vCPUs (AMD EPYC, Intel Xeon).", "r²SCAN relaxation in our DFT code, 11 runs (243 atoms): 11 to 20 s each on one H100.", "r²SCAN single point with a search for lower states in our DFT code, 3 runs (243 atoms): 11 to 14 s each on one H100.", "HSE06 relaxation in our DFT code, 6 runs (243 atoms): 16 to 27 s each on one H100.", "HSE06 single point with a search for lower states in our DFT code, 3 runs (243 atoms): 30 to 34 s each on one H100.", "HISS single point with a search for lower states in our DFT code, 3 runs (243 atoms): 46 to 62 s each on one H100.", "TASK single point with a search for lower states in our DFT code, 3 runs (243 atoms): 11 to 13 s each on one H100."]}